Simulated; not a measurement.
{"formula": "MnVSb2O8", "space_group": "Cmmm", "property": "infrared spectrum", "method": {"name": "r²SCAN+U (U = 1.7 eV on Mn and 1 eV on V), from the harmonic vibrations at Γ and the Born charges, with those charges from Berry phases, and with the electronic permittivity in HSE06", "program": "dft", "known_error": "In our tests of r²SCAN on 200 measured infrared and Raman lines of 41 crystals, half of the frequencies were within 1.6% and nine in ten within 7%, soft ones worst, but no intensity was compared with a measurement; none of those tests was on a magnet."}, "notes": ["In our tests HSE06's electronic permittivity was 5% below the measured one in MnO, and 7 to 25% below PBEsol+U's in four oxides.", "By symmetry, the optical modes are 5Ag + 3B1g + 3B2g + 4B3g, seen in Raman spectra alone; 6B1u + 5B2u + 6B3u, seen in infrared spectra alone; and Au, seen in neither.", "Only a few kinds of bond are examined in naming a mode's motion, so it may also stretch others.", "The magnetic order has less symmetry than the atoms, and the modes are averaged over its domains, so any splitting that it causes is left out.", "The lines are at their harmonic, transverse frequencies. Stability away from Γ wasn't calculated. Intensities are areas, averaged over directions and for a mole of the formula as it's written. A relative one has the largest as 100, and is null where symmetry forbids the line. Brackets give the direction of the field that is absorbed. Only the main shares of the kinetic energy are given.", "The values leave out spin–orbit coupling.", "The remaining notes are on the crystal's structure and ground state.", "In our tests on oxides, the gap in r²SCAN with a U missed measured ones by 0.5 eV on average, and was about as often too wide as too narrow.", "r²SCAN+U can choose the wrong magnetic order, or give one to a crystal that really has none."], "values": {"infrared_active_lines": 17, "strongest_line_cm-1": 492, "its_intensity_km_per_mol": 3922, "total_intensity_km_per_mol": 9886, "highest_polar_longitudinal_frequency_cm-1": 802, "lines": [{"frequency_cm-1": 124, "symmetry": "B1g", "relative_intensity": null, "raman_active": true, "kinetic_energy": "O 100%"}, {"frequency_cm-1": 144, "symmetry": "B3g", "relative_intensity": null, "raman_active": true, "kinetic_energy": "Sb 95%"}, {"frequency_cm-1": 187, "symmetry": "B1u (∥ c)", "relative_intensity": 0, "raman_active": false, "kinetic_energy": "Sb 35%, Mn 29%, V 22%"}, {"frequency_cm-1": 189, "symmetry": "B2g", "relative_intensity": null, "raman_active": true, "kinetic_energy": "O 50%, Sb 50%"}, {"frequency_cm-1": 204, "symmetry": "B2u (∥ b)", "relative_intensity": 7, "raman_active": false, "kinetic_energy": "V 75%, Mn 20%"}, {"frequency_cm-1": 217, "symmetry": "B2g", "relative_intensity": null, "raman_active": true, "kinetic_energy": "O 58%, Sb 42%"}, {"frequency_cm-1": 243, "symmetry": "B3u (∥ a)", "relative_intensity": 0, "raman_active": false, "kinetic_energy": "Mn 45%, V 29%, O 26%"}, {"frequency_cm-1": 269, "symmetry": "B3g", "relative_intensity": null, "raman_active": true, "kinetic_energy": "O 100%"}, {"frequency_cm-1": 278, "symmetry": "B2u (∥ b)", "relative_intensity": 22, "raman_active": false, "kinetic_energy": "Mn 63%, O 26%"}, {"frequency_cm-1": 284, "symmetry": "B2u (∥ b)", "relative_intensity": 3, "raman_active": false, "kinetic_energy": "O 60%, Sb 30%"}, {"frequency_cm-1": 292, "symmetry": "Au", "relative_intensity": null, "raman_active": false, "kinetic_energy": "O 100%"}, {"frequency_cm-1": 293, "symmetry": "B3u (∥ a)", "relative_intensity": 0, "raman_active": false, "kinetic_energy": "O 77%, V 16%"}, {"frequency_cm-1": 303, "symmetry": "B3u (∥ a)", "relative_intensity": 24, "raman_active": false, "kinetic_energy": "O 77%"}, {"frequency_cm-1": 309, "symmetry": "B1g", "relative_intensity": null, "raman_active": true, "kinetic_energy": "O 100%"}, {"frequency_cm-1": 347, "symmetry": "Ag", "relative_intensity": null, "raman_active": true, "kinetic_energy": "Sb 92%"}, {"frequency_cm-1": 366, "symmetry": "B1u (∥ c)", "relative_intensity": 2, "raman_active": false, "kinetic_energy": "Mn 48%, V 43%"}, {"frequency_cm-1": 370, "symmetry": "B3u (∥ a)", "relative_intensity": 6, "raman_active": false, "kinetic_energy": "Sb 43%, Mn 24%, V 24%"}, {"frequency_cm-1": 392, "symmetry": "B1g", "relative_intensity": null, "raman_active": true, "kinetic_energy": "O 100%"}, {"frequency_cm-1": 492, "symmetry": "B1u (∥ c)", "relative_intensity": 100, "raman_active": false, "kinetic_energy": "O 68%, V 19%", "motion": "stretches Sb–O and Mn–O"}, {"frequency_cm-1": 495, "symmetry": "B2u (∥ b)", "relative_intensity": 11, "raman_active": false, "kinetic_energy": "O 94%", "motion": "stretches Sb–O"}, {"frequency_cm-1": 501, "symmetry": "B3g", "relative_intensity": null, "raman_active": true, "kinetic_energy": "O 100%", "motion": "stretches Sb–O"}, {"frequency_cm-1": 507, "symmetry": "B3u (∥ a)", "relative_intensity": 0, "raman_active": false, "kinetic_energy": "O 96%", "motion": "stretches Mn–O"}, {"frequency_cm-1": 519, "symmetry": "B2g", "relative_intensity": null, "raman_active": true, "kinetic_energy": "O 92%", "motion": "stretches Sb–O"}, {"frequency_cm-1": 570, "symmetry": "B1u (∥ c)", "relative_intensity": 0, "raman_active": false, "kinetic_energy": "O 93%", "motion": "stretches Sb–O"}, {"frequency_cm-1": 584, "symmetry": "B3g", "relative_intensity": null, "raman_active": true, "kinetic_energy": "O 95%", "motion": "stretches Sb–O"}, {"frequency_cm-1": 585, "symmetry": "Ag", "relative_intensity": null, "raman_active": true, "kinetic_energy": "O 96%", "motion": "stretches Mn–O"}, {"frequency_cm-1": 597, "symmetry": "B2u (∥ b)", "relative_intensity": 26, "raman_active": false, "kinetic_energy": "O 89%", "motion": "stretches Sb–O and Mn–O"}, {"frequency_cm-1": 601, "symmetry": "B1u (∥ c)", "relative_intensity": 0, "raman_active": false, "kinetic_energy": "O 95%", "motion": "stretches Sb–O"}, {"frequency_cm-1": 624, "symmetry": "Ag", "relative_intensity": null, "raman_active": true, "kinetic_energy": "O 100%", "motion": "stretches Sb–O"}, {"frequency_cm-1": 665, "symmetry": "B3u (∥ a)", "relative_intensity": 49, "raman_active": false, "kinetic_energy": "O 89%", "motion": "stretches Sb–O"}, {"frequency_cm-1": 685, "symmetry": "Ag", "relative_intensity": null, "raman_active": true, "kinetic_energy": "O 96%", "motion": "stretches Sb–O and Mn–O"}, {"frequency_cm-1": 706, "symmetry": "B1u (∥ c)", "relative_intensity": 0, "raman_active": false, "kinetic_energy": "O 95%", "motion": "stretches Sb–O"}, {"frequency_cm-1": 751, "symmetry": "Ag", "relative_intensity": null, "raman_active": true, "kinetic_energy": "O 100%", "motion": "stretches Sb–O"}]}, "structure": {"cell": {"a": 6.448, "b": 6.785, "c": 6.117}, "sites": [["Mn", "2a", 0, 0, 0], ["V", "2d", 0, 0, 0.5], ["Sb", "4l", 0, 0.5, 0.2472], ["O", "4i", 0, 0.3114, 0], ["O", "4j", 0, 0.3073, 0.5], ["O", "8o", 0.1948, 0, 0.2461]], "relaxed_in": "r²SCAN+U (U = 1.7 eV on Mn and 1 eV on V)", "starting_structure": "a calculated one from the Alexandria database"}, "ground_state": {"method": "r²SCAN+U", "program": "dft", "energy_above_hull_meV_per_atom": 38, "magnetic_order": "antiferromagnetic"}, "notes_on_the_results": {"notes": ["The Born charges, as means over directions and each element's atoms, are 3.46 for Mn, 3.59 for V, 5.00 for Sb and −2.13 for O. A line's dipole needn't follow from the mean Born charges, since their principal values run from 2.89 to 4.36 for Mn, from 2.51 to 4.26 for V, from 3.92 to 5.69 for Sb and from −2.86 to −1.16 for O."]}, "run_times": {"this_property": ["r²SCAN+U finite-difference Γ-point phonons with their ground state (24 atoms, 105 k-points, spin-polarised): 30 min on 16 vCPUs (Intel Xeon).", "r²SCAN+U single point with Berry-phase polarisation, 22 runs (24 atoms, 192 k-points, spin-polarised): 42 s to 4.3 min each on 16 vCPUs (Intel Xeon), summing to 49 min.", "HSE06 single point (24 atoms, 30 k-points, spin-polarised): 7.1 min on 16 vCPUs (Intel Xeon).", "HSE06 DFPT permittivity and Born charges with their ground state (24 atoms, 30 k-points, further k-points of its own for the field's response, spin-polarised): 5.0 min on 32 vCPUs (Intel Xeon).", "Together these used 26 vCPU-hours."]}}